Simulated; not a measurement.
{"step": "SiH2I2* → SiHI2* + H*", "covered_by": "PF3*, 5 in the cell, or 4.0 a nm²", "face": "tetragonal MoSi₂(112)", "about": "Part of a network of reactions for the thermal atomic layer deposition of MoSi2 on itself. The slab was cut from the crystal at rev-vdW-DF2's lattice (a = 3.215, c = 7.867 Å), and is 8.3 Å thick, with its lowest 57% of atoms held and Si outermost. In rev-vdW-DF2 it had the lowest surface energy of 19 endings of 9 low-index faces that aren't polar, each in its smallest cell, at chemical potentials midway between those of the film's equilibria with its two neighbouring solids. In rev-vdW-DF2's tests of this slab with Cl, CO and an adatom, a finer k-mesh than the energies' moved an energy of adsorption by up to 0.02 eV (1.8%), a wider cell (where the site was the same) by 0.03 eV (2.3%), and more held layers by 0.09 eV (7.4%), where the percentages are of those energies' mean size. Its outer atoms shift off their symmetric places, in patterns that lie within 0.02 eV a cell of one another. The film is taken to be this form of the crystal, though it may grow in another, or be amorphous.", "method": "Plane-wave PAW DFT in our DFT code. rev-vdW-DF2 made the structures and vibrations, from starts that learned potentials proposed, and r²SCAN+rVV10, optB88-vdW and RPBE are single points on those structures. optB88-vdW is close kin to rev-vdW-DF2, so their agreement shows little. RPBE has no dispersion, so it binds large fragments too weakly, to the slab and to each other. A star marks what is adsorbed. Energies are electronic, with no zero-point energy unless they say so. PET-MAD ran with D3 dispersion. The slab is Mo24Si60, with its lowest 48 atoms held, in a cell of 1.24 nm² by 27.5 Å, with a dipole correction. Its k-mesh is 2×2 shifted for structures and 3×3 for energies, which are extrapolated from a Gaussian smearing of 0.2 eV. Each energy had a search for lower electronic states. rev-vdW-DF2's also tested for a magnet, and the other methods have spin only where it found one. In a bond or a structure the slab's atoms are marked (s) and the layer's (l), and z is from the slab's highest atom under the layer alone. Atoms count as bonded within 1.22 times the sum of their covalent radii plus 0.1 Å, and hollows of different stacking aren't told apart. Wavenumbers are with the slab held still, so by the reduced mass the stretch of a bond to one of its atoms is too low, by up to about half where that atom is much the lighter. The layer is held still too, so the stretch of a heavy atom's bond to one of its light atoms can be several times too low. The layer's copies are spectators, and whatever the equation names is added to them. Every structure has that same count, which stay whole on the slab but are arranged anew, and its energy is taken against the layer alone, as its own search arranged it, which needn't be the lowest way. What is added can squeeze the spectators into the rest of a small cell, which can cost more than on a wide face at this coverage. Only a metal atom that is added, bare or in a complex, may bond to spectators, and not if one of its ligands is their like. Any other bond to one counts as another species, and so as another step. Whether such a layer would form, or last at a process's temperature, isn't tested here. Each reactant and product is at its lowest found, in a cell of its own with the whole layer. But SiH2I2* was sought by landing the free molecule, so a lower form may lie behind a barrier. A path may pass through such a form, and the values still count from the given one.", "the_layer_alone_in_rev-vdW-DF2": {"copies_by_their_bonds": {"P to 1 Si": 3, "P to 1 Mo and 1 Si": 2}}, "search": "The learned potential PET-MAD began 18 scans and 40 guesses with the bonds half made, tried tops in 112 further arrangements of the spectators, and refined the lowest. A further search put DFT's top on the clean face among the spectators. DFT tried only the lowest few paths, and a lower one may exist. Moves between sites, of the spectators too, are taken to be faster than the step.", "known_errors": ["Against 15 barriers of small molecules on Ru, Rh, Ir and NiAl, derived from measurements (three are those of functionals that match molecular beams, one of them RPBE), the mean absolute error was 0.41 eV (46% of the mean size) in rev-vdW-DF2, 0.50 (55%) in r²SCAN+rVV10, 0.35 (39%) in optB88-vdW and 0.16 (18%) in RPBE. On average rev-vdW-DF2 put the 7 from the gas 0.56 eV (77%) too low, the 5 splittings on the surface 0.29 eV (31%) too low and the 3 recombinations 0.28 eV (22%) too high. In rev-vdW-DF2, 29 differences between them of over 0.2 eV (0.87 on average) were 58% off, and 86% had the right sign. So rev-vdW-DF2 missed our pass mark (0.2 eV and 25%, with differences under 50% off and 85% right in sign). RPBE met it. Trends between faces are barely tested. No measured case had a halogen, a precursor or a large ligand, or was on Mo or a silicide.", "That check is of clean faces. Among spectators only two values were checked, water's binding among O on Ru and CO's barrier to burning among O on Rh (with 0.44 of a layer, against the measured 0.5), and the mean absolute error was 0.18 eV (20% of the mean size) in rev-vdW-DF2, 0.33 (37%) in r²SCAN+rVV10, 0.18 (21%) in optB88-vdW and 0.27 (30%) in RPBE. These are too few for a pass.", "A lower arrangement may exist. A fragment that is no step's reactant has seldom had such a start.", "Of 161 random states and tops on covered faces, a search twice as long from another seed found one lower by over 0.1 eV for 29 (18%), by 1.12 eV at most, and only a higher one for 25. It found one for 1 of the 2 that had none.", "In 14 random cases with no spin in the narrower cells, VASP's r²SCAN+rVV10 gave the saddles' heights over their two ends within 0.008 eV of this program's on average (1.0% of their mean size), and 0.04 eV at worst."], "outcome": "On the lowest proposed path DFT couldn't converge this step's saddle, so the barrier is only an estimate, which may be too high or too low. The top is no stationary point: DFT relaxed it with its reacting coordinates held where PET-MAD's path was highest, and with springs on any other bond within the adsorbate that was about to part. ", "top_above_the_free_molecule_eV": {"clean": {"rev-vdW-DF2": -0.41, "r²SCAN+rVV10": -0.35, "optB88-vdW": -0.45, "RPBE": 0.49}}, "top_above_the_products_eV": {"clean": {"rev-vdW-DF2": 1.45, "r²SCAN+rVV10": 1.66, "optB88-vdW": 1.49, "RPBE": 1.51}}, "in_rev-vdW-DF2": {"apart": {"H*": "H to 1 Si", "SiHI2*": "Si to 1 Si"}, "at_the_top": {"bonds_to_the_slab_Å": {"Si2–Si(s)": [2.74], "H4–Si(s)": [1.57]}, "own_bonds_Å": {"I1–Si2": 2.44, "Si2–H3": 1.49, "Si2–H4": 1.71, "Si2–I5": 2.48}, "bader_charge_e": -0.27, "bader_charges_e": {"I1": -0.4, "Si2": 1.77, "H3": -0.58, "H4": -0.7, "I5": -0.36}, "work_function_eV": {"the_layer_alone": 5.2, "with_it": 4.88}, "wavenumbers_cm-1": "216i 33 36 38 46 52 87 223 329 371 649 723 906 1701 2142", "to_the_nearest_spectators_Å": ["H4–F(l) 2.51", "I5–F(l) 3.11", "I5–F(l) 3.38"], "structure_Å": "I1 0.00 0.00 3.51; Si2 -1.49 1.90 3.13; H3 -2.76 1.64 3.88; H4 -2.55 1.55 1.83; I5 -0.63 3.87 4.38; Si(s) -1.94 1.90 0.43; F(l) -4.99 2.15 1.91; F(l) -1.96 5.18 1.88; F(l) 2.10 3.24 2.49"}}, "notes": ["In rev-vdW-DF2 the top's layer and slab, relaxed by themselves, lie 0.35 eV below the layer against which the reactant is taken, so no energy or rate is taken from the reactant's state."], "doubts": ["Some of these results are doubtful; see the notes after them."], "notes_on_the_results": {"doubts": ["H*, with the layer, moves an atom of the slab by about 0.87 Å, so it doesn't simply lie on the face as that was cut.", "In rev-vdW-DF2 1 of 3 starts of H* didn't stay as they were. The lowest of those moved an atom of the surface by 2.1 Å, 0.18 eV below the given state, which may be short-lived.", "In rev-vdW-DF2 4 of 6 starts of SiHI2* didn't stay as they were. The lowest of those became SiHI* + I*, 0.25 eV below the given state, which may be short-lived.", "In rev-vdW-DF2 1 of 5 starts of SiHI2* on the clean face didn't stay as they were. The lowest of those became SiHI* + I*, 0.23 eV below the given state, which may be short-lived.", "The top, with the layer, moves an atom of the slab by about 1.44 Å, so it doesn't simply lie on the face as that was cut."]}, "run_times": ["a search for a fragment's layers with the learned potential PET-MAD (112 atoms): 2,084 s on 16 vCPUs (AMD EPYC).", "anneals by molecular dynamics, and relaxations with a learned potential, and not DFT (104 atoms): 115 s on one shared H100.", "relaxations with a learned potential, and not DFT (104 atoms): 2 s on one shared H100.", "rev-vdW-DF2 relaxation of a slab in our DFT code, 5 runs (104 atoms): 222 to 426 s each on 16 vCPUs (AMD EPYC, Intel Xeon).", "rev-vdW-DF2 single point on a slab in our DFT code, with a search for lower electronic states, 6 runs (104 to 109 atoms): 23 to 796 s each on 16 vCPUs (AMD EPYC, Intel Xeon).", "a search for a fragment's poses with the learned potential PET-MAD (89 atoms): 543 s on 16 vCPUs (AMD EPYC).", "a search for a step's saddles with the learned potential PET-MAD, 3 runs (89 to 109 atoms): 1,043 to 3,352 s each on 16 vCPUs (AMD EPYC, Intel Xeon).", "a search for a fragment's poses among spectators with the learned potential PET-MAD (109 atoms): 505 s on 16 vCPUs (AMD EPYC).", "rev-vdW-DF2 search for a saddle and its ends in our DFT code, with the learned potential PET-MAD choosing the steps, 2 runs (109 atoms): 400 to 2,801 s each on 16 vCPUs (Intel Xeon).", "r²SCAN+rVV10 single point on a slab in our DFT code, with a search for lower electronic states, 3 runs (104 to 109 atoms): 118 to 345 s each on 16 vCPUs (AMD EPYC, Intel Xeon).", "optB88-vdW single point on a slab in our DFT code, with a search for lower electronic states, 3 runs (104 to 109 atoms): 41 to 193 s each on 16 vCPUs (AMD EPYC, Intel Xeon).", "RPBE single point on a slab in our DFT code, with a search for lower electronic states, 3 runs (104 to 109 atoms): 27 to 65 s each on 16 vCPUs (AMD EPYC, Intel Xeon).", "rev-vdW-DF2 force constants of an adsorbate by finite differences in our DFT code (109 atoms): 500 s on 16 vCPUs (AMD EPYC)."]}